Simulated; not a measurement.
{"formula": "C12H13BrO3", "space_group": "P2_1", "property": "spin–orbit splittings at the band edges", "method": {"name": "r²SCAN with spin–orbit coupling", "program": "dft", "known_error": "In our tests on 11 semiconductors with no atom heavier than tellurium, r²SCAN's split-off energies were typically 5% under the measured ones (in Carrier and Wei, arXiv:cond-mat/0403409), while its gaps are usually too narrow, and its spin splittings have had only one test against measurement (Sakano et al., arXiv:1205.3005)."}, "notes": ["The bands, and so the gap, were made self-consistent with spin–orbit coupling, with no atom moved.", "Coordinates of k are in the reciprocal axes of the conventional cell.", "The remaining notes are on the crystal's structure and ground state.", "In a crystal of molecules, the gap in r²SCAN+rVV10 was typically 35 to 45% narrower than by G₀W₀ in our tests."], "structure": {"cell": {"a": 5.681, "b": 7.561, "c": 12.499, "beta": 100.33}, "sites": [["C", "2a", 0.0151, 0, 0.2008], ["C", "2a", 0.0562, 0.1088, 0.1164], ["C", "2a", 0.0501, 0.6658, 0.2257], ["C", "2a", 0.0776, 0.4556, 0.3897], ["C", "2a", 0.0992, 0.7462, 0.9212], ["C", "2a", 0.1814, 0.5346, 0.7494], ["C", "2a", 0.1765, 0.8454, 0.2352], ["C", "2a", 0.2096, 0.5517, 0.3103], ["C", "2a", 0.2964, 0.7744, 0.8724], ["C", "2a", 0.3257, 0.6508, 0.4963], ["C", "2a", 0.3386, 0.6717, 0.7854], ["C", "2a", 0.3692, 0.6877, 0.3826], ["H", "2a", 0.0279, 0.6109, 0.1438], ["H", "2a", 0.0656, 0.8295, 0.9873], ["H", "2a", 0.1133, 0.9353, 0.6416], ["H", "2a", 0.128, 0.181, 0.7537], ["H", "2a", 0.1001, 0.2214, 0.4583], ["H", "2a", 0.2116, 0.0867, 0.0787], ["H", "2a", 0.2114, 0.4549, 0.6809], ["H", "2a", 0.3218, 0.8443, 0.1873], ["H", "2a", 0.3134, 0.457, 0.2726], ["H", "2a", 0.3247, 0.7714, 0.5438], ["H", "2a", 0.4578, 0.5589, 0.5397], ["H", "2a", 0.4924, 0.6954, 0.747], ["H", "2a", 0.4412, 0.179, 0.624], ["O", "2a", 0.0898, 0.5738, 0.4803], ["O", "2a", 0.1956, 0.2972, 0.4193], ["O", "2a", 0.2775, 0.8585, 0.3481], ["Br", "2a", 0.4844, 0.4555, 0.0693]], "relaxed_in": "r²SCAN+rVV10", "starting_structure": "a measured one from the Crystallography Open Database"}, "values": {"r²SCAN_gap_without_the_coupling_eV": 4.3, "r²SCAN_gap_with_the_coupling_eV": 4.29, "valence_top_at": "near k = (0.5, 0.42, −0.42)", "conduction_bottom_at": "near k = (0.48, 0.38, −0.62)", "valence_spin_splitting_meV": 10, "valence_spin_splitting_coefficient_α_eV_Å": 0.13, "conduction_spin_splitting_meV": 1}, "ground_state": {"method": "r²SCAN+rVV10", "program": "dft", "energy_above_hull_meV_per_atom": 213, "magnetic_order": "none"}, "notes_on_the_results": {"notes": ["Without the coupling, neither edge is a threefold level that lies clear of the other bands, so no split-off energy is given.", "Spins at the valence edge: the band's two branches lie 10 meV apart. The edge lies 0.081 Å⁻¹ from the zone-boundary point k = (0.5, 0.5, −0.5), where time reversal makes them meet, and 4.6 meV higher than the band there. Near that point they part by 2αk, with a linear coefficient α of 0.13 eV Å along [0 1 0] and next to nothing across it. The spins keep mostly to one axis, along [0 1 0]. Their component along it makes up 100% of their squared length, with each direction of k weighted by its splitting squared. Rashba's pattern makes up 0% of the spins' squared length, with the same weights.", "Spins at the conduction edge: the band's two branches lie within 1 meV of each other. The edge lies 0.126 Å⁻¹ from the zone-boundary point k = (0.5, 0.5, −0.5), where time reversal makes them meet, and 13 meV lower than the band there. That is more than the splitting, so the edge has been moved by something else, and no linear coefficient describes it.", "The remaining notes are on the crystal's structure and ground state.", "Its volume ends 7% smaller than in the measured structure from which it began. The calculation leaves out thermal and zero-point expansion."]}, "run_times": {"this_property": ["r²SCAN single point, 2 runs (58 atoms): 14 s (24 k-points) and 29 s (72 k-points) on 16 vCPUs (Intel Xeon).", "r²SCAN single point with band energies, 3 runs (58 atoms, 24 k-points): from 14 s (bands at 39 k-points) to 50 s (bands at 75 k-points) on 16 vCPUs, summing to 85 s.", "r²SCAN+SOC single point with band energies (58 atoms, 24 k-points, with a search for the band edges over many further k-points): 2.0 min on 16 vCPUs (AMD EPYC).", "Together these used 66 vCPU-minutes."]}}